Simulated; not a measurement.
{"formula": "Ni4CuAl5", "space_group": "P4/mmm", "property": "Bader charges", "method": {"name": "r²SCAN, with Bader's analysis of the density", "program": "our DFT code", "known_error": "In our tests on over 100 crystals, our DFT code's and VASP's mean charges of an element differed by 0.01 e in the median, and by about 0.3 e at most, in perchlorates, where our DFT code's match a calculation with all the electrons."}, "notes": ["Sites are numbered by element in the order of the structure's list, and are given only where an element's atoms differ by 0.05 e or more.", "A Bader charge is not an oxidation state: in a salt it's usually smaller, and in an alloy it also counts how the atoms share the space.", "Our own script averages the atoms' charges, and gives any maximum of the density on a bond between two like atoms of a non-metal or metalloid to those atoms.", "Electrons between the atoms, as in an electride, count as an atom's unless the density has a maximum there."], "values": {"mean_charges_e": {"Ni": -1.92, "Cu": -1.38, "Al": 1.82}, "charges_of_unlike_sites_e": {"Ni1": -1.96, "Ni2": -1.89, "Al1": 1.86, "Al2": 1.74, "Al3": 1.87}, "mean_basin_volumes_Å3": {"Ni": 17.9, "Cu": 17.3, "Al": 6.1}}, "structure": {"cell": {"a": 2.877, "c": 14.444}, "sites": [["Ni", "2g", 0, 0, 0.2034], ["Ni", "2g", 0, 0, 0.4012], ["Cu", "1a", 0, 0, 0], ["Al", "1d", 0.5, 0.5, 0.5], ["Al", "2h", 0.5, 0.5, 0.1074], ["Al", "2h", 0.5, 0.5, 0.3033]], "relaxed_in": "r²SCAN", "starting_structure": "a calculated one from the Alexandria database"}, "ground_state": {"method": "r²SCAN", "program": "our DFT code", "energy_above_hull_meV_per_atom": 9, "magnetic_order": "none"}, "run_times": {"this_property": ["Our DFT code, r²SCAN single point with Bader charges (10 atoms, 864 k-points): 29 s on 4 vCPUs (AMD EPYC)."]}}